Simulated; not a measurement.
{"formula": "SrCeBr6", "space_group": "C2/m", "property": "effective masses", "method": {"name": "r²SCAN+rVV10 without spin–orbit coupling or phonons, as the bare bands' conductivity masses, averaged over each edge's carriers at 300 K", "program": "The DFT code and BoltzTraP2 26.3.1"}, "notes": ["A carrier's mass is the harmonic mean over directions.", "The distance to the next band is the least at one k-point, among the states within 0.1 eV of the edge.", "A density-of-states mass gives the effective density of states at 300 K, and can lie under the conductivity mass where a band isn't parabolic.", "Values are capped at 50 mₑ. A heavier mass is only rough, and the interpolation's noise can make it far too light.", "Coordinates of k are in the reciprocal axes of the conventional cell.", "The remaining notes are on the crystal's structure and ground state.", "r²SCAN leaves the 4f electron of trivalent Ce at the Fermi level, which can make an insulator a metal. A partly filled 4f shell has several states in r²SCAN, and a calculation can end in one that is up to 0.1 eV per atom above the lowest.", "The gap of a halide in r²SCAN+rVV10 is typically 25 to 35% too narrow, by our tests."], "caution": "Some of these results are doubtful; see the notes after them.", "values": {"electron_mass_mₑ": "over 50", "electron_masses_by_direction_mₑ": {"along b": "over 50", "at 19° from a": "over 50", "at 19° from the normal to the ab plane": "over 50"}, "electron_mass_within_layers_mₑ": "over 50", "electron_density_of_states_mass_mₑ": 39, "effective_density_of_conduction_states_at_300_K_per_cm3": 6.2e+21, "conduction_bottom_at": "zone-boundary point k = (0, 1, 0.5)", "distance_to_the_next_conduction_band_eV": 0.1, "hole_mass_mₑ": 3.5, "hole_masses_by_direction_mₑ": {"along b": 2.6, "normal to the ab plane": 2.9, "along a": 8.5}, "hole_mass_within_layers_mₑ": 4.3, "hole_density_of_states_mass_mₑ": 4.7, "effective_density_of_valence_states_at_300_K_per_cm3": 2.6e+20, "valence_top_at": "zone-boundary point k = (0, 0, 0.5)", "distance_to_the_next_valence_band_eV": 0.01}, "structure": {"cell": {"a": 7.297, "b": 11.535, "c": 7.164, "beta": 106.05}, "sites": [["Sr", "2a", 0, 0, 0], ["Ce", "2d", 0, 0.5, 0.5], ["Br", "4i", 0.2395, 0, 0.7169], ["Br", "8j", 0.2162, 0.332, 0.7446]], "relaxed_in": "r²SCAN+rVV10", "starting_structure": "a calculated one from the Alexandria database"}, "ground_state": {"method": "r²SCAN+rVV10", "program": "dft", "energy_above_hull_meV_per_atom": 49, "magnetic_order": "none"}, "notes_on_the_results": {"notes": ["The conduction band comes within 0.02 eV of its bottom at the zone-boundary point k = (0, 0, 0.5) too.", "Electrons, whose edge lies at the zone-boundary point k = (0, 1, 0.5): 3700 mₑ along b, 4600 at 19° from a and 7100 at 19° from the normal to the ab plane, with a harmonic mean of 4800. Within the layers the mass runs from 4600 mₑ at 19° from a to 7100 at 19° from the normal to the ab plane, with a harmonic mean of 5600. Their band comes within 0.02 eV of that edge at the zone-boundary point k = (0, 0, 0.5), where the gap counts as direct. Their density-of-states mass, with all bands and valleys, is 39.4 mₑ. At the edge's own wavevector, the next band lies 0.15 eV higher. Among the states within 0.1 eV of the edge, that vertical distance falls to about 0.10 eV.", "HSE06 puts the conduction bottom at zone-boundary point k = (0, 1, 0), so the electrons' masses may differ from these.", "The gap of these bands, 1.30 eV, is well under HSE06's with spin–orbit coupling, 2.24, so their edges may be other states than the real ones, or have other shapes.", "The conduction band may be cerium's 4f, which r²SCAN misplaces.", "The remaining notes are on the crystal's structure and ground state.", "Another structure of this formula, one built by analogy with a form of SrUI₆, in space group C2/c, lies 7 meV per atom below the crystal.", "Its Ce comes out tetravalent, with no moment, which is doubtful in a compound without N, O, F or Cl: in our tests Ce was trivalent in all 30 such compounds that had a gap and a measured structure, though most of their formulas ask for that. So the real crystal, if it exists, may have moments on Ce, and then a narrower gap or none, whatever the method's usual error."], "on_the_method": {"known_error": "We have no test on bands as narrow as its electrons' and holes', whose masses depend strongly on the functional, and whose real carriers often hop as small polarons."}}, "run_times": {"this_property": ["r²SCAN+rVV10 single point with band energies, 5 runs (8 atoms, 30 k-points): from 7 s (bands at 60 k-points) to 15 s (bands at 320 k-points) on 16 vCPUs (Intel Xeon), summing to 59 s.", "r²SCAN+rVV10 single point with band energies (8 atoms, 30 k-points, bands at 1 k-point): 8 s on 4 vCPUs (Intel Xeon).", "BoltzTraP2, band interpolation and Boltzmann transport (8 atoms, 12 bands, 588 irreducible k-points): 13 s on 4 vCPUs (AMD EPYC).", "Together these used 17 vCPU-minutes."]}}